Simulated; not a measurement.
{"material": "amorphous C₇₀H₃₀ at 2.062 g/cm³", "nominal_atomic_percent": {"C": 70.0, "H": 30.0}, "how_its_cells_were_made": "Learned potentials (NEPs) cooled 6 melts of about 127 atoms (starting temperature 4000 K) at 35 K/ps, at the stated density. Of several coolings of each, the amorphous one of lowest energy was annealed by the learned potential PET-MAD. The amorphous ones were 2 from NEP89. VASP, in r²SCAN+rVV10 without spin, then relaxed each glass's atoms at 0 K. Springs hindered gas molecules from forming while it was hot. The density is an input. So fast a quench leaves far more dangling bonds than a real film has, and the composition may really crystallise or unmix.", "cell": "Number 2 of 2. One cell's values scatter about the glass's.", "atoms_in_the_cell": {"C": 89, "H": 38}, "structure": {"method": "A learned potential's quench, last relaxed in r²SCAN+rVV10 by our DFT code.", "cubic_cell_side_angstrom": 9.625, "positions_angstrom": {"C": [[4.31, 6.62, 3.71], [4.97, 3.11, 1.41], [8.04, 7.25, 6.17], [7.42, 3.87, 5.52], [2.84, 1.03, 6.17], [3.21, 8.41, 6.92], [5.72, 8.6, 6.7], [8.79, 4.72, 3.63], [9.61, 3.62, 6.89], [3.91, 4.31, 4.7], [6.29, 4.95, 3.6], [0.15, 8.82, 2.5], [5.53, 7.94, 1.57], [6.03, 7.37, 7.49], [1.64, 6.62, 9.41], [6.66, 2.31, 8.69], [6.58, 5.8, 1.0], [1.25, 2.92, 8.98], [3.52, 8.61, 8.37], [1.5, 0.7, 3.79], [0.76, 7.0, 8.2], [1.55, 4.79, 5.24], [0.97, 5.99, 0.92], [0.9, 4.65, 0.92], [2.32, 8.02, 3.38], [8.65, 3.47, 0.16], [9.16, 8.15, 3.69], [8.4, 4.49, 2.35], [2.27, 2.46, 5.95], [5.64, 6.53, 1.86], [2.34, 0.2, 1.56], [1.6, 9.22, 2.77], [6.49, 3.25, 1.44], [6.47, 8.62, 0.8], [0.94, 4.88, 6.7], [1.63, 7.18, 4.28], [8.25, 0.58, 9.07], [4.76, 0.76, 0.81], [0.81, 1.96, 3.45], [9.21, 4.08, 1.23], [1.75, 1.87, 8.19], [5.74, 6.35, 3.35], [8.16, 3.41, 6.56], [2.05, 9.3, 6.55], [0.25, 7.45, 4.63], [5.22, 6.83, 8.56], [5.34, 4.04, 4.42], [1.8, 3.87, 0.12], [2.23, 6.01, 4.72], [7.84, 6.62, 0.71], [0.67, 1.06, 7.88], [6.91, 4.56, 2.08], [7.67, 2.17, 7.33], [0.51, 6.31, 7.03], [2.92, 2.02, 7.35], [7.68, 8.04, 0.27], [4.48, 2.13, 0.34], [7.19, 3.31, 0.07], [2.75, 3.72, 5.26], [3.99, 7.32, 8.87], [6.02, 0.27, 3.86], [6.16, 3.26, 5.23], [6.77, 9.53, 6.74], [0.72, 2.54, 5.88], [0.9, 9.35, 7.55], [7.26, 6.8, 7.23], [9.46, 2.98, 8.67], [6.83, 1.27, 6.46], [8.95, 1.6, 8.21], [5.09, 1.15, 4.71], [0.21, 8.4, 8.3], [7.59, 4.94, 4.49], [3.84, 0.03, 1.53], [3.64, 7.7, 3.07], [8.64, 8.83, 9.17], [2.98, 6.65, 9.61], [4.42, 8.94, 6.24], [0.55, 4.3, 4.08], [4.27, 2.58, 7.59], [3.54, 5.7, 4.38], [5.99, 1.92, 5.59], [6.97, 1.01, 9.34], [6.06, 0.29, 0.48], [4.35, 8.46, 2.06], [5.11, 2.41, 8.63], [0.51, 2.84, 4.41], [5.72, 5.59, 9.25], [4.12, 0.48, 5.61], [9.36, 7.0, 5.94]], "H": [[8.51, 6.08, 0.05], [2.52, 0.97, 4.05], [1.95, 9.31, 0.67], [5.92, 0.54, 2.82], [3.25, 6.16, 0.91], [2.64, 8.91, 8.91], [1.0, 0.33, 4.67], [2.05, 1.24, 1.43], [4.55, 1.84, 4.06], [0.79, 2.32, 2.42], [6.22, 5.07, 8.44], [4.27, 9.38, 8.47], [3.01, 7.37, 6.68], [6.92, 2.42, 2.01], [1.17, 4.42, 3.2], [6.4, 7.09, 3.8], [1.77, 4.65, 7.38], [4.49, 4.07, 1.31], [7.05, 0.45, 4.15], [7.64, 5.9, 4.98], [5.8, 8.85, 4.0], [3.4, 2.24, 0.25], [7.64, 9.16, 7.23], [8.1, 8.32, 3.81], [0.38, 6.55, 1.61], [4.68, 6.06, 1.64], [4.86, 4.97, 9.47], [8.34, 6.67, 1.68], [4.63, 2.74, 2.38], [4.67, 2.97, 6.68], [7.67, 6.03, 7.85], [0.26, 1.57, 6.02], [7.53, 7.84, 5.43], [1.64, 8.89, 5.64], [9.2, 0.1, 2.28], [0.09, 8.24, 1.59], [6.96, 4.25, 9.26], [2.85, 4.09, 0.13]]}}, "density": {"method": "It's an input.", "g_per_cm3": 2.06}, "pressure": {"method": "The static pressure at that density, in r²SCAN+rVV10 by our DFT code.", "known_error": "It was within 1.5 GPa of VASP's in 19 films. It depends on the quench, and isn't a prediction of a deposited film's stress.", "gpa": 4.6}, "thermal_conductivity": {"method": "Calculated by the harmonic theory of Allen and Feldman, in r²SCAN+rVV10 without spin, by our plane-wave PAW DFT code. That relaxed the cell's atoms again at its volume, to 0.003 eV/Å, and found its force constants by perturbation theory, at 500 eV and the k-point (¼, ¼, ¼). They were interpolated to 4×4×4 wavevectors, with the long-ranged forces of the Born charges. A mode's diffusivity sums its couplings to the others by the heat flux, and we gave that sum's delta function a Gaussian's standard deviation of 2.6 meV, which is four spacings of the lower half of the modes. The modes have Bose–Einstein statistics, and the structure is frozen at every temperature. Anharmonicity, the long free paths of sound waves, any electrons' heat and a film's interfaces are left out.", "known_error": "It failed its check, and can read far too low. For 17 films of silicon nitride, silicon and carbon at room temperature, it gave a median 0.7 of the measured value, and 0.4 to 1.0 for eight in ten. It told them apart no better than one constant does. Hydrogenated silicon came out at a third of the measured value, and a bulk diamond-like carbon at under a tenth. Three carbon films read 0.8 to 1.5 at room temperature, and 0.4 to 0.9 at 100 K.", "cautions": ["Some of these results are doubtful; see the notes after them."], "at_300_k_w_per_m_k": 1.27, "along_x_y_and_z_at_300_k_w_per_m_k": [1.55, 1.25, 1.01], "by_temperature_w_per_m_k": {"100 K": 0.369, "150 K": 0.63, "200 K": 0.876, "250 K": 1.09, "300 K": 1.27, "400 K": 1.54, "500 K": 1.72, "600 K": 1.84}, "notes_on_the_results": {"cautions": ["In this cell, halving or doubling the Gaussian changes the value at 100 K by 12%."]}}, "dielectric_response": {"method": "Perturbation theory in r²SCAN+rVV10 by our DFT code, on a shifted 2×2×2 mesh, with the ions' part from the harmonic modes at Γ. One soft mode can dominate that part in a cell.", "known_error": "These weren't checked against measurements, and defect levels in a quenched cell's gap can inflate them. In 16 cells the electronic constant was a median 7% above that of a method in VASP, and the static one 11%.", "electronic_dielectric_constant": 7.02, "static_dielectric_constant": 7.37, "mean_born_charges_e": {"C": -0.02, "H": 0.04}}, "notes_on_the_results": {"remarks": ["4 of the 6 melts ended with crystallites or stacked layers, and are left out."]}, "run_times": ["r²SCAN+rVV10 relaxation, perturbation theory with a field and Allen–Feldman sums in our DFT code (127 atoms): 553 s on 16 vCPUs (AMD EPYC)."]}